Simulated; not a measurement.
{"material": "amorphous SiO₂/largely crystalline HfO₂ with an oxide layer of Ta, at 3.6×10¹⁴ cations/cm²", "family": "thinner and thicker dipole layers between amorphous silica and largely crystalline hafnia", "design": {"dopant": "Ta", "codopant": null, "share": 50, "cations": 4}, "added_cations_1e14_per_cm2": {"Ta": 3.63}, "method": "Learned potentials made this structure. NEP89 quenched the two films, and PET-MAD relaxed them, and then, with every mass set to 25 u, melted the middle of the stack at 5000 K, held it at 3200 K for 4.5 ps, cooled it to 1400 K in 9 ps and then to 100 K, and relaxed it. r²SCAN at 500 eV (PAW, Γ point, dipole correction) then relaxed it for up to 12 steps, towards 0.12 eV/Å. Atoms tagged 0 stayed where the potentials put them, and those tagged 2 moved as one body. The undoped stacks' and crystalline oxides' values were calculated beforehand in the DFT code, with the same PAW files. A threshold shift is the vacuum step of a blank, which is the same stack with a layer of HfO₂, less this stack's. The blank's layer has as many cations as this one. What HSE06 adds to the blank is taken from a blank with eight. No cell was tested for whether bonds still join the silica to the hafnia.", "check_against_measurements": "At this dose the method failed its check. With La, Al and Y, mean shifts from the blank were 0.165 V off, where predicting no shift gives 0.166, though the three came out in the measured order. From the stack with no layer, which wasn't the check's zero, they were 0.05 V off. The measured values were interpolated or scaled from other doses, and the other elements and quantities are unchecked at this one. Measured with Ta alone, in other stacks: about +0.1 V from a cap of unknown dose (Sato et al., VLSI Symposium 2008).", "limits": "There is no silicon channel, gate metal or fixed charge, and the layer was put at the interface by hand. The potentials have no explicit long-range electrostatics. PET-MAD's energies favour large dipoles more than r²SCAN's do, so it probably exaggerates differences between layers. The slab's free faces can set its gap. The melt's height is fixed by an assumed volume for each oxide, which the added thickness mostly repeats.", "note": "This is one small glass. Its step scatters from glass to glass by 0.6 to 1.2 V, depending on the layer, so only the mean of many is a prediction. A state's shares are as the DFT code divides it among the atoms, and another division would give other shares.", "zero_of_the_shifts": "The blank only adds HfO₂ to HfO₂, which should shift nothing, yet its vacuum step lies 0.21 ± 0.05 V from that of the stack with no layer, for an unknown cause. So the zero of these shifts is unsure by about that much, and those from the blank were mostly more negative than the measured ones.", "threshold_shift_of_all_cells_V": {"mean": -0.264, "standard_error": 0.068, "cells": 128, "mean_from_the_stack_with_no_layer": -0.051}, "r2SCAN": {"vacuum_step_hafnia_less_silica_eV": -1.887, "slab_gap_eV": 4.162, "highest_filled_state_shares": {"Si": 0.01, "O": 0.96, "Hf": 0.03, "Ta": 0.0}, "lowest_empty_state_shares": {"Si": 0.0, "O": 0.42, "Hf": 0.55, "Ta": 0.03}, "threshold_shift_V": 0.144, "largest_force_left_eV_per_angstrom": 0.109, "dopants": {"Ta": {"effective_coordination_number": 4.74, "oxygen_bond_angstrom": 1.929, "share_of_its_oxygens_on_Si": 0.39, "share_of_its_oxygens_on_Hf": 0.5}}, "Si_O_Si_bridges": 43, "oxygens_on_one_Si": 10, "O_O_bonds": 0}, "structure_from_the_learned_potentials": {"cell_angstrom": [10.5, 10.5, 28.0], "elements": "Si O O O O O O Si O Si O O Si O Si Si O O O O O O O Si O Si Si Si O Si O O Si O Si O O O Si Si O O O O O O Si Si O O O O O O Si Si O O O O O Si Si O O O O Si O Si O Si O Hf Hf O Hf Hf Hf O O Hf Hf O O Hf Hf O Hf O O O O O O O Hf O Hf Hf O O O Hf O O O O O O Hf O O Hf O O O Hf O O O Hf O O O Hf O Hf O O O O O O O Hf Hf O Hf Hf O O O O O O O Ta Ta O O Ta O O O O O Ta", "tags": "00010101010100010110011010101001110000010110100111100011001011001011111012222121222122121121212221111221221122111111122222211221112121211221211111111111111111", "positions_angstrom": [[4.192, 7.309, 6.243], [10.113, 2.678, 6.919], [5.676, 0.878, 5.121], [1.332, 2.216, 15.76], [7.445, 2.252, 6.626], [1.744, 8.639, 9.964], [2.158, 2.069, 6.397], [3.103, 8.294, 10.909], [2.629, 6.923, 6.015], [10.127, 9.193, 13.885], [1.363, 6.406, 8.343], [9.359, 4.146, 11.565], [7.486, 5.762, 8.577], [6.693, 7.176, 8.464], [5.198, 10.013, 5.94], [8.141, 0.39, 9.747], [8.448, 8.192, 6.376], [7.864, 5.489, 10.112], [6.962, 7.096, 14.629], [10.499, 6.681, 5.976], [5.989, 3.708, 5.253], [3.126, 2.629, 10.731], [10.354, 6.531, 10.549], [3.377, 1.341, 7.193], [8.48, 9.25, 13.996], [1.363, 6.176, 6.715], [7.204, 6.017, 13.459], [5.959, 2.256, 6.003], [3.342, 9.153, 12.305], [1.162, 3.162, 7.079], [6.44, 9.789, 6.961], [7.183, 4.53, 14.192], [1.279, 7.009, 9.881], [10.341, 1.944, 12.634], [8.837, 1.728, 7.223], [5.156, 6.067, 5.883], [8.263, 9.516, 8.779], [6.666, 4.734, 7.623], [5.213, 7.354, 9.081], [10.489, 3.563, 12.557], [4.788, 8.552, 5.336], [5.928, 3.439, 11.099], [5.117, 5.836, 9.86], [4.737, 2.256, 7.103], [6.76, 0.927, 10.446], [1.644, 3.34, 8.634], [6.424, 5.077, 6.029], [6.198, 1.901, 11.646], [4.88, 1.056, 12.194], [5.543, 5.312, 17.793], [1.323, 4.082, 11.79], [8.926, 6.031, 7.894], [8.643, 1.626, 8.831], [3.774, 10.405, 6.609], [2.825, 3.572, 12.01], [9.088, 5.692, 11.179], [4.245, 7.67, 7.84], [7.83, 5.786, 5.528], [4.605, 8.374, 10.207], [1.404, 4.589, 6.392], [9.112, 0.165, 10.983], [10.484, 0.654, 11.654], [8.938, 6.659, 6.383], [8.978, 0.225, 6.611], [0.327, 9.815, 12.527], [2.813, 1.052, 8.69], [8.544, 6.369, 12.562], [2.058, 2.083, 9.661], [0.951, 1.194, 10.454], [5.303, 4.975, 11.257], [3.912, 4.724, 12.043], [8.029, 9.513, 7.169], [6.147, 8.34, 17.173], [9.599, 1.506, 22.453], [4.351, 9.339, 21.352], [0.852, 7.9, 22.876], [6.1, 1.504, 22.453], [1.32, 0.205, 16.302], [9.599, 6.755, 22.452], [4.151, 3.78, 19.237], [2.601, 8.223, 21.059], [7.849, 9.342, 21.355], [2.601, 6.752, 22.449], [10.474, 6.877, 18.265], [0.847, 5.46, 22.818], [0.85, 4.089, 21.35], [9.081, 5.402, 18.392], [7.845, 5.462, 22.825], [2.964, 1.871, 19.028], [0.842, 9.069, 19.34], [7.851, 2.654, 22.879], [7.09, 2.012, 13.009], [6.1, 2.975, 21.063], [8.942, 8.34, 16.515], [7.851, 7.903, 22.879], [4.35, 7.9, 22.878], [7.849, 4.092, 21.353], [0.039, 10.269, 14.996], [9.5, 8.688, 18.417], [6.312, 10.42, 18.278], [7.838, 9.455, 19.248], [2.6, 2.972, 21.058], [4.348, 2.651, 22.877], [2.623, 8.651, 18.522], [7.845, 0.213, 22.827], [9.588, 0.253, 20.868], [2.81, 2.762, 13.418], [4.594, 9.071, 19.189], [0.853, 2.651, 22.877], [2.596, 0.248, 20.867], [3.523, 4.932, 17.383], [7.728, 4.154, 19.3], [9.369, 5.464, 16.37], [10.345, 3.63, 15.888], [1.558, 8.555, 16.758], [1.574, 5.307, 16.5], [2.975, 0.318, 14.899], [0.851, 9.339, 21.351], [9.599, 8.227, 21.064], [6.095, 0.252, 20.867], [0.847, 0.21, 22.82], [4.35, 4.09, 21.35], [2.597, 5.498, 20.866], [4.995, 1.395, 18.645], [7.001, 0.031, 16.373], [6.1, 6.752, 22.452], [6.094, 5.501, 20.866], [5.79, 7.096, 18.645], [6.388, 3.097, 16.59], [7.822, 6.892, 18.752], [4.351, 0.209, 22.823], [5.052, 1.836, 14.791], [6.101, 8.225, 21.064], [1.033, 2.196, 19.337], [9.588, 5.502, 20.866], [6.127, 3.173, 18.512], [9.617, 1.691, 18.944], [9.6, 2.976, 21.064], [2.6, 1.503, 22.45], [0.37, 6.905, 16.135], [4.35, 5.458, 22.822], [3.526, 6.843, 18.205], [7.559, 1.58, 18.719], [9.795, 3.43, 17.906], [6.068, 5.934, 12.312], [5.598, 9.457, 14.288], [10.124, 0.202, 17.741], [3.386, 2.638, 15.223], [4.246, 10.38, 13.525], [3.166, 2.835, 17.236], [0.194, 7.732, 14.318], [7.294, 8.854, 15.449], [2.653, 0.146, 17.94], [3.924, 4.395, 15.449], [8.754, 2.489, 15.375], [10.479, 4.222, 14.014], [2.563, 6.708, 10.906], [7.02, 2.781, 14.82]]}, "structure_after_r2SCAN": {"cell_angstrom": [10.5, 10.5, 28.0], "elements": "Si O O O O O O Si O Si O O Si O Si Si O O O O O O O Si O Si Si Si O Si O O Si O Si O O O Si Si O O O O O O Si Si O O O O O O Si Si O O O O O Si Si O O O O Si O Si O Si O Hf Hf O Hf Hf Hf O O Hf Hf O O Hf Hf O Hf O O O O O O O Hf O Hf Hf O O O Hf O O O O O O Hf O O Hf O O O Hf O O O Hf O O O Hf O Hf O O O O O O O Hf Hf O Hf Hf O O O O O O O Ta Ta O O Ta O O O O O Ta", "tags": "00010101010100010110011010101001110000010110100111100011001011001011111012222121222122121121212221111221221122111111122222211221112121211221211111111111111111", "positions_angstrom": [[4.192, 7.309, 6.243], [10.113, 2.678, 6.919], [5.676, 0.878, 5.121], [1.493, 2.174, 15.559], [7.445, 2.252, 6.626], [1.784, 8.653, 9.907], [2.158, 2.069, 6.397], [3.121, 8.305, 10.871], [2.629, 6.923, 6.015], [10.296, 9.127, 13.637], [1.363, 6.406, 8.343], [9.415, 4.132, 11.432], [7.486, 5.762, 8.577], [6.693, 7.176, 8.464], [5.198, 10.013, 5.94], [8.13, 0.384, 9.715], [8.448, 8.192, 6.376], [7.857, 5.497, 10.107], [7.05, 7.04, 14.547], [10.499, 6.681, 5.976], [5.989, 3.708, 5.253], [3.202, 2.597, 10.656], [10.368, 6.571, 10.505], [3.377, 1.341, 7.193], [8.652, 9.149, 13.725], [1.363, 6.176, 6.715], [7.278, 5.97, 13.37], [5.959, 2.256, 6.003], [3.381, 9.142, 12.266], [1.162, 3.162, 7.079], [6.44, 9.789, 6.961], [7.319, 4.459, 14.033], [1.302, 7.032, 9.857], [10.418, 1.959, 12.56], [8.837, 1.728, 7.223], [5.156, 6.067, 5.883], [8.263, 9.516, 8.779], [6.666, 4.734, 7.623], [5.213, 7.354, 9.081], [10.573, 3.57, 12.393], [4.788, 8.552, 5.336], [5.946, 3.444, 10.995], [5.111, 5.833, 9.819], [4.737, 2.256, 7.103], [6.701, 0.901, 10.292], [1.644, 3.34, 8.634], [6.424, 5.077, 6.029], [6.21, 1.897, 11.486], [4.9, 1.056, 12.035], [5.838, 5.309, 17.504], [1.385, 4.059, 11.577], [8.926, 6.031, 7.894], [8.643, 1.626, 8.831], [3.774, 10.405, 6.609], [2.877, 3.576, 11.89], [9.13, 5.691, 11.109], [4.245, 7.67, 7.84], [7.83, 5.786, 5.528], [4.632, 8.381, 10.2], [1.404, 4.589, 6.392], [9.059, 0.238, 10.996], [10.494, 0.679, 11.555], [8.938, 6.659, 6.383], [8.978, 0.225, 6.611], [0.44, 9.8, 12.288], [2.813, 1.052, 8.69], [8.617, 6.34, 12.507], [2.07, 2.099, 9.629], [0.912, 1.234, 10.344], [5.34, 4.976, 11.196], [3.948, 4.734, 11.974], [8.029, 9.513, 7.169], [6.412, 8.356, 16.934], [9.874, 1.493, 22.137], [4.627, 9.326, 21.036], [1.128, 7.887, 22.56], [6.376, 1.491, 22.137], [1.472, 0.17, 16.059], [9.874, 6.742, 22.136], [4.42, 3.791, 18.936], [2.876, 8.21, 20.743], [8.124, 9.329, 21.039], [2.876, 6.739, 22.133], [10.749, 6.862, 17.966], [1.122, 5.446, 22.502], [1.126, 4.076, 21.034], [9.353, 5.405, 18.117], [8.12, 5.449, 22.509], [3.204, 1.851, 18.734], [1.11, 9.045, 19.032], [8.127, 2.641, 22.563], [7.19, 1.966, 12.788], [6.376, 2.962, 20.748], [9.166, 8.325, 16.24], [8.127, 7.89, 22.564], [4.625, 7.887, 22.562], [8.124, 4.079, 21.037], [0.209, 10.206, 14.747], [9.743, 8.658, 18.118], [6.556, 10.42, 18.006], [8.099, 9.455, 18.951], [2.876, 2.959, 20.742], [4.624, 2.638, 22.562], [2.881, 8.642, 18.205], [8.121, 0.2, 22.512], [9.864, 0.24, 20.552], [2.844, 2.76, 13.286], [4.857, 9.078, 18.894], [1.128, 2.638, 22.561], [2.871, 0.235, 20.551], [3.812, 4.942, 17.074], [7.994, 4.152, 19.003], [9.62, 5.449, 16.108], [10.521, 3.576, 15.638], [1.797, 8.531, 16.464], [1.864, 5.311, 16.212], [3.15, 0.312, 14.753], [1.126, 9.326, 21.035], [9.874, 8.214, 20.748], [6.371, 0.238, 20.552], [1.122, 0.196, 22.504], [4.626, 4.077, 21.034], [2.872, 5.485, 20.55], [5.228, 1.388, 18.38], [7.214, 0.048, 16.091], [6.376, 6.739, 22.136], [6.37, 5.488, 20.55], [6.056, 7.082, 18.377], [6.544, 3.013, 16.348], [8.1, 6.899, 18.476], [4.626, 0.196, 22.507], [5.201, 1.747, 14.558], [6.377, 8.212, 20.748], [1.273, 2.202, 19.082], [9.863, 5.489, 20.551], [6.381, 3.17, 18.264], [9.86, 1.679, 18.686], [9.875, 2.963, 20.748], [2.876, 1.49, 22.134], [0.636, 6.856, 15.835], [4.625, 5.445, 22.506], [3.828, 6.852, 17.887], [7.807, 1.584, 18.455], [10.054, 3.424, 17.656], [6.111, 5.919, 12.259], [5.798, 9.425, 14.074], [10.346, 0.186, 17.486], [3.56, 2.59, 15.024], [4.404, 10.355, 13.386], [3.336, 2.867, 16.989], [0.417, 7.682, 14.024], [7.487, 8.832, 15.206], [2.885, 0.139, 17.658], [4.207, 4.328, 15.18], [8.948, 2.439, 15.135], [10.645, 4.292, 13.816], [2.572, 6.726, 10.896], [7.196, 2.69, 14.599]]}, "run_times": ["melt and quench of 2 cells with the learned potential PET-MAD, 64 runs (158 atoms): 1,997 to 5,531 s each on 4 vCPUs (AMD EPYC, Intel Xeon).", "r²SCAN relaxation, 128 runs (158 atoms): 118 to 1,079 s each on 16 vCPUs (AMD EPYC, Intel Xeon).", "HSE06 single point, 4 runs (158 atoms): 459 to 984 s each on 16 vCPUs (AMD EPYC, Intel Xeon)."]}